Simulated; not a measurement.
{"formula": "Al3O3N", "space_group": "R-3m", "property": "Bader charges", "method": {"name": "r²SCAN, with Bader's analysis of the density", "program": "our DFT code", "known_error": "In our tests on over 100 crystals, our DFT code's and VASP's mean charges of an element differed by 0.01 e in the median, and by about 0.3 e at most, in perchlorates, where our DFT code's match a calculation with all the electrons."}, "notes": ["A Bader charge is not an oxidation state: in a salt it's usually smaller, and in an alloy it also counts how the atoms share the space.", "Our own script averages the atoms' charges, and gives any maximum of the density on a bond between two like atoms of a non-metal or metalloid to those atoms.", "The remaining notes are on the crystal's structure and ground state.", "The gap in r²SCAN is typically 20 to 30% too narrow, by our tests."], "structure": {"cell": {"a": 5.617, "c": 13.954}, "sites": [["Al", "3a", 0, 0, 0], ["Al", "6c", 0, 0, 0.3675], ["Al", "9d", 0.5, 0, 0.5], ["O", "18h", 0.1579, 0.8421, 0.0826], ["N", "6c", 0, 0, 0.2376]], "relaxed_in": "r²SCAN", "starting_structure": "a calculated one from the Materials Project"}, "values": {"mean_charges_e": {"Al": 2.56, "O": -1.75, "N": -2.42}, "mean_basin_volumes_Å3": {"Al": 3.4, "O": 12.8, "N": 14.8}}, "ground_state": {"method": "r²SCAN", "program": "our DFT code", "energy_above_hull_meV_per_atom": 57, "magnetic_order": "none"}, "run_times": {"this_property": ["Our DFT code, r²SCAN single point with Bader charges (14 atoms, 7×7×7 k-mesh): 8 s on 4 vCPUs (AMD EPYC)."]}}